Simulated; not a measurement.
{"formula": "BaSrF4", "space_group": "P4/mmm", "property": "phonon spectrum", "method": {"name": "harmonic phonons by finite displacements in r²SCAN", "program": "The DFT code for the forces and phonopy 4.13 for the interpolation, with our own scripts for the force constants and sums", "known_error": "In our tests of r²SCAN on insulators without moments, the highest optical frequency at Γ, without any longitudinal shift, was typically 1.3% from the measured one (91 crystals) and the entropy at 298 K 1.2% (62), with nine in ten within about 6 and 4%, but one soft polar mode was 30% too low."}, "notes": ["The force constants are from frozen waves at 15 distinct wavevectors, on a superlattice that is at least 20 Å across.", "The LO–TO splitting is from Born charges and ε∞ found by perturbation theory with r²SCAN.", "The optical frequencies at Γ are without the shift of the longitudinal modes.", "The sums over the modes are given whether or not the crystal survives to each temperature, and leave out anharmonicity and thermal expansion.", "An instability between the calculated wavevectors could be missed, as could a weak one to a uniform strain.", "The Debye temperature is that of a Debye spectrum with the same mean frequency, and can lie far from the usual one, which rests on the sound waves.", "The dispersion's lines are in the reciprocal axes of the conventional cell, and run from Γ up to the wave that doubles the primitive cell. A point with * is interpolated, which is least sure for the lowest branches, and can make a real mode imaginary. At ζ = 0 the longitudinal modes have their shift for that direction.", "The remaining notes are on the crystal's structure and ground state.", "The gap of a halide in r²SCAN is typically 25 to 35% too narrow, by our tests."], "structure": {"cell": {"a": 4.224, "c": 6.039}, "sites": [["Ba", "1a", 0, 0, 0], ["Sr", "1d", 0.5, 0.5, 0.5], ["F", "4i", 0, 0.5, 0.2649]], "relaxed_in": "r²SCAN", "starting_structure": "a calculated one from the Open Quantum Materials Database"}, "values": {"has_imaginary_modes": false, "highest_frequency_cm-1": 365, "optical_frequencies_at_gamma_cm-1": [108, 108, 155, 179, 179, 183, 195, 195, 202, 259, 259, 264, 264, 268, 340], "highest_longitudinal_frequency_at_gamma_cm-1": 365, "frequencies_at_zone_boundary_cm-1": {"Z": [60, 60, 77, 77, 118, 134, 187, 187, 192, 192, 200, 244, 256, 256, 268, 268, 351, 358], "R": [69, 76, 77, 89, 165, 170, 204, 210, 219, 226, 229, 229, 237, 244, 250, 272, 301, 302], "X": [73, 92, 93, 122, 133, 157, 186, 192, 208, 212, 216, 227, 238, 239, 257, 280, 314, 329], "M": [95, 107, 107, 125, 129, 160, 170, 179, 179, 186, 186, 201, 250, 264, 264, 264, 324, 344], "A": [102, 128, 128, 129, 134, 156, 160, 160, 181, 191, 204, 204, 253, 253, 264, 282, 310, 326]}, "dispersion_cm-1": {"(ζ, 0, 0)": {"ζ = 0": [0, 0, 0, 108, 108, 155, 179, 179, 183, 195, 202, 255, 259, 265, 265, 268, 340, 361], "ζ = 1/8*": [24, 25, 46, 107, 118, 157, 179, 181, 182, 197, 201, 256, 257, 261, 262, 269, 336, 358], "ζ = 1/4": [47, 50, 88, 103, 137, 155, 173, 188, 192, 199, 203, 252, 252, 255, 257, 271, 327, 349], "ζ = 3/8*": [65, 77, 97, 119, 138, 153, 180, 194, 199, 204, 211, 239, 244, 245, 257, 277, 317, 337], "ζ = 1/2": [73, 92, 93, 122, 133, 157, 186, 192, 208, 212, 216, 227, 238, 239, 257, 280, 314, 329]}, "(ζ, ζ, 0)": {"ζ = 0": [0, 0, 0, 108, 108, 155, 179, 179, 183, 195, 202, 255, 259, 265, 265, 268, 340, 361], "ζ = 1/8*": [34, 35, 64, 112, 120, 158, 174, 175, 193, 193, 200, 252, 252, 262, 265, 268, 333, 357], "ζ = 1/4": [67, 68, 108, 129, 146, 151, 158, 175, 186, 196, 222, 223, 229, 263, 267, 273, 321, 351], "ζ = 3/8*": [91, 95, 109, 129, 143, 165, 167, 174, 180, 188, 190, 208, 244, 262, 264, 269, 322, 344], "ζ = 1/2": [95, 107, 107, 125, 129, 160, 170, 179, 179, 186, 186, 201, 250, 264, 264, 264, 324, 344]}, "(0, 0, ζ)": {"ζ = 0": [0, 0, 0, 108, 108, 155, 179, 179, 184, 195, 195, 259, 259, 265, 265, 268, 340, 365], "ζ = 1/8*": [17, 17, 34, 105, 105, 161, 180, 180, 180, 195, 195, 259, 259, 265, 265, 266, 341, 364], "ζ = 1/4*": [34, 34, 67, 97, 97, 169, 175, 182, 182, 194, 194, 258, 258, 259, 266, 266, 344, 362], "ζ = 3/8*": [50, 50, 86, 86, 97, 151, 185, 185, 192, 193, 193, 249, 257, 257, 268, 268, 348, 359], "ζ = 1/2": [60, 60, 77, 77, 118, 134, 187, 187, 192, 192, 200, 244, 256, 256, 268, 268, 351, 358]}}, "density_of_states": {"bin_width_cm-1": 20, "percent_of_modes": [0, 1, 2, 5, 8, 5, 4, 7, 7, 13, 10, 6, 12, 9, 0, 4, 5, 2, 0]}, "mean_frequency_cm-1": 197, "mean_frequency_by_element_cm-1": {"Ba": 114, "Sr": 138, "F": 232}, "debye_temperature_of_the_mean_frequency_K": 377, "widest_gap_cm-1": 19, "branch_groups": [{"branches": 16, "range_cm-1": [0, 282], "kinetic_energy_percent": {"F": 63, "Ba": 18, "Sr": 18}}, {"branches": 2, "range_cm-1": [301, 365], "kinetic_energy_percent": {"F": 93}}], "zero_point_energy_meV_per_atom": 36.6, "vibrational_free_energy_meV_per_atom": {"50 K": 36, "100 K": 33, "200 K": 18, "298 K": -8, "600 K": -130, "1000 K": -350}, "vibrational_entropy_J_per_K_mol_atoms": {"50 K": 2.3, "100 K": 8.7, "200 K": 20.9, "298 K": 29.7, "600 K": 46.3, "1000 K": 58.9}, "isochoric_heat_capacity_J_per_K_mol_atoms": {"50 K": 5.2, "100 K": 13.6, "200 K": 20.8, "298 K": 22.9, "600 K": 24.4, "1000 K": 24.8}, "isochoric_specific_heat_at_298_K_J_per_g_K": 0.457, "mean_on_site_force_constant_N_per_m": {"Ba": 131, "Sr": 113, "F": 64}, "rms_displacement_along_one_axis_at_298_K_Å": {"Ba": 0.087, "Sr": 0.088, "F": 0.108}, "rms_displacement_along_one_axis_at_0_K_Å": {"Ba": 0.036, "Sr": 0.04, "F": 0.065}, "rms_displacement_by_axis_at_298_K_Å": {"Ba": {"c": 0.086, "perpendicular to c": 0.087}, "Sr": {"c": 0.087, "perpendicular to c": 0.088}, "F": {"c": 0.108, "perpendicular to c": 0.109}}}, "ground_state": {"method": "r²SCAN", "program": "dft", "energy_above_hull_meV_per_atom": 17, "magnetic_order": "none"}, "notes_on_the_results": {"notes": ["The zone's boundary is listed only where a wave doubles the cell. The softest mode there has 82% of its kinetic energy on Ba and 18% on F, and moves the atoms mostly perpendicular to c. Ba moves furthest."]}, "run_times": {"this_property": ["r²SCAN single point, 20 runs: from 8 s (6 atoms, 128 k-points) to 16 s (12 atoms, 4×4×4 k-mesh) on 4 vCPUs (AMD EPYC), summing to 4.4 min.", "r²SCAN single point, 37 runs: from 8 s (24 atoms, 32 k-points) to 34 s (48 atoms, 16 k-points) on 16 vCPUs, summing to 10 min.", "r²SCAN DFPT permittivity and Born charges with their ground state (6 atoms, 96 k-points, further k-points of its own for the field's response): 10 s on 4 vCPUs (AMD EPYC).", "phonopy, phonon spectrum and thermal properties from given force constants (6 atoms): 2 s on 4 vCPUs (AMD EPYC).", "phonopy, phonon density of states from given force constants (6 atoms): 2 s on 4 vCPUs (AMD EPYC).", "phonopy, phonon dispersion from given force constants (6 atoms): 2 s on 4 vCPUs (AMD EPYC).", "Together these used 3.1 vCPU-hours."]}}